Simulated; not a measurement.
{"formula": "Sc5Pd6Ag", "space_group": "Immm", "property": "electric field gradients and quadrupole couplings", "method": {"name": "r²SCAN", "program": "our DFT code", "known_error": "In our tests on 74 crystals, 83 quadrupole couplings of various elements lay typically 10% from the measured ones, and within 25% four times in five, though small ones can be far off."}, "notes": ["The gradients are for atoms at rest. Vzz is the tensor's principal value of largest size. A coupling is the size of eQVzz/h, for the isotope's tabulated quadrupole moment Q (Stone, IAEA, INDC(NDS)-0833, 2021). A site's number counts its element's sites in the structure's order."], "caution": "Some of these results are doubtful; see the notes after them.", "structure": {"cell": {"a": 4.612, "b": 6.62, "c": 13.722}, "sites": [["Sc", "2a", 0, 0, 0], ["Sc", "4i", 0, 0, 0.3481], ["Sc", "4j", 0.5, 0, 0.1719], ["Pd", "4h", 0, 0.275, 0.5], ["Pd", "8l", 0, 0.2379, 0.1727], ["Ag", "2d", 0.5, 0, 0.5]], "relaxed_in": "r²SCAN", "starting_structure": "a calculated one from the Alexandria database"}, "values": {"sites": {"Sc1": {"Vzz_1e21_V_per_m2": -2.55, "asymmetry": 0.11, "Vzz_axis": "along a", "isotope": "45Sc", "quadrupole_coupling_size_MHz": 13.6, "highest_NQR_line_MHz": 2.9}, "Sc2": {"Vzz_1e21_V_per_m2": 0.96, "asymmetry": 0.54, "Vzz_axis": "along a", "isotope": "45Sc", "quadrupole_coupling_size_MHz": 5.12, "highest_NQR_line_MHz": 1.06}, "Sc3": {"Vzz_1e21_V_per_m2": 0.45, "asymmetry": 0.39, "Vzz_axis": "along c", "isotope": "45Sc", "quadrupole_coupling_size_MHz": 2.39, "highest_NQR_line_MHz": 0.505}, "Pd1": {"Vzz_1e21_V_per_m2": 6.7, "asymmetry": 0.14, "isotope": "105Pd", "quadrupole_coupling_size_MHz": 107, "highest_NQR_line_MHz": 32.0}, "Pd2": {"Vzz_1e21_V_per_m2": -3.46, "asymmetry": 0.88, "isotope": "105Pd", "quadrupole_coupling_size_MHz": 55.2, "highest_NQR_line_MHz": 14.9}, "Ag": {"Vzz_1e21_V_per_m2": -1.76, "asymmetry": 0.67}}}, "ground_state": {"method": "r²SCAN", "program": "our DFT code", "energy_above_hull_meV_per_atom": 11, "magnetic_order": "none"}, "notes_on_the_results": {"notes": ["At Sc3, a coarser mesh of k-points changes the gradient by 13%.", "The gradient at Pd1 and Pd2 is what is left of large parts that cancel. In our repeats of gradients over 0.3 × 10²¹ V/m² that passed our other checks, our DFT code's and VASP's sizes differed by over a quarter at 3 of 36 sites of Pd and 12 of 55 of Pt.", "At Pd1, Pd2 and Ag, a coarser mesh of k-points may change the gradient by up to a quarter, or by 0.04 × 10²¹ V/m² where it is small.", "Where the asymmetry is near 1, Vzz's sign and axis say little."]}, "run_times": {"this_property": ["Our DFT code, r²SCAN single point with electric field gradients, 2 runs (12 atoms): 13 s (432 k-points) and 17 s (960 k-points) on 16 vCPUs."]}}